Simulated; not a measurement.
{"material": "amorphous SiO₂/largely crystalline HfO₂ with an oxide layer of 50% Ge and 50% Li, at 3.6×10¹⁴ cations/cm²", "family": "thinner and thicker dipole layers between amorphous silica and largely crystalline hafnia", "design": {"dopant": "Li", "codopant": "Ge", "share": 50, "cations": 4}, "added_cations_1e14_per_cm2": {"Ge": 1.81, "Li": 1.81}, "method": "Learned potentials made this structure. NEP89 quenched the two films, and PET-MAD relaxed them, and then, with every mass set to 25 u, melted the middle of the stack at 5000 K, held it at 3200 K for 4.5 ps, cooled it to 1400 K in 9 ps and then to 100 K, and relaxed it. r²SCAN at 500 eV (PAW, Γ point, dipole correction) then relaxed it for up to 12 steps, towards 0.12 eV/Å. Atoms tagged 0 stayed where the potentials put them, and those tagged 2 moved as one body. The undoped stacks' and crystalline oxides' values were calculated beforehand in the DFT code, with the same PAW files. A threshold shift is the vacuum step of a blank, which is the same stack with a layer of HfO₂, less this stack's. The blank's layer has as many cations as this one. What HSE06 adds to the blank is taken from a blank with eight. No cell was tested for whether bonds still join the silica to the hafnia.", "check_against_measurements": "At this dose the method failed its check. With La, Al and Y, mean shifts from the blank were 0.165 V off, where predicting no shift gives 0.166, though the three came out in the measured order. From the stack with no layer, which wasn't the check's zero, they were 0.05 V off. The measured values were interpolated or scaled from other doses, and the other elements and quantities are unchecked at this one. No measured shift was compared for Ge. No measured shift was compared for Li.", "limits": "There is no silicon channel, gate metal or fixed charge, and the layer was put at the interface by hand. The potentials have no explicit long-range electrostatics. PET-MAD's energies favour large dipoles more than r²SCAN's do, so it probably exaggerates differences between layers. The slab's free faces can set its gap. The melt's height is fixed by an assumed volume for each oxide, which the added thickness mostly repeats.", "note": "This is one small glass. Its step scatters from glass to glass by 0.6 to 1.2 V, depending on the layer, so only the mean of many is a prediction. A state's shares are as the DFT code divides it among the atoms, and another division would give other shares.", "zero_of_the_shifts": "The blank only adds HfO₂ to HfO₂, which should shift nothing, yet its vacuum step lies 0.21 ± 0.05 V from that of the stack with no layer, for an unknown cause. So the zero of these shifts is unsure by about that much, and those from the blank were mostly more negative than the measured ones.", "threshold_shift_of_all_cells_V": {"mean": -0.476, "standard_error": 0.076, "cells": 126, "mean_from_the_stack_with_no_layer": -0.257}, "r2SCAN": {"vacuum_step_hafnia_less_silica_eV": -1.75, "slab_gap_eV": 4.201, "highest_filled_state_shares": {"O": 0.95, "Si": 0.0, "Hf": 0.05, "Li": 0.0, "Ge": 0.0}, "lowest_empty_state_shares": {"O": 0.5, "Si": 0.01, "Hf": 0.38, "Li": 0.01, "Ge": 0.09}, "threshold_shift_V": 0.478, "largest_force_left_eV_per_angstrom": 0.092, "dopants": {"Ge": {"effective_coordination_number": 4.12, "oxygen_bond_angstrom": 1.784, "share_of_its_oxygens_on_Si": 0.0, "share_of_its_oxygens_on_Hf": 1.0}, "Li": {"effective_coordination_number": 3.16, "oxygen_bond_angstrom": 1.958, "share_of_its_oxygens_on_Si": 0.86, "share_of_its_oxygens_on_Hf": 0.57}}, "Si_O_Si_bridges": 42, "oxygens_on_one_Si": 13, "O_O_bonds": 0}, "structure_from_the_learned_potentials": {"cell_angstrom": [10.5, 10.5, 28.0], "elements": "O Si O O O Si Si Si Si O O Si O O O O Si O O O O O O Si O Si O O O O O Si O O O O Si O O Si O O Si O Si Si O O O Si Si Si Si O Si Si O Si O O O Si Si O O O O O O O O O O Hf O O O Hf Hf Hf O O O Hf O O O O Hf Hf Hf Hf O Hf Hf O O O O O Hf Hf O O O Hf Hf Hf O O O O O O O Hf O O O O O O O Hf O O Hf Hf Hf O O Hf O O O O Hf O O O O O O Hf O O O Li Li Ge O Ge O", "tags": "100111011111110000011000110101110111101010111000010100011101000001110001222211122121211111112122112221212221222211121112211212122111221122112212111111111", "positions_angstrom": [[3.566, 8.596, 11.461], [4.524, 10.298, 6.054], [1.972, 4.996, 6.6], [2.975, 10.436, 9.799], [2.117, 5.852, 10.78], [2.857, 0.439, 13.012], [3.104, 3.962, 7.17], [8.77, 5.601, 16.485], [5.137, 9.402, 11.556], [1.029, 8.606, 10.306], [8.306, 1.681, 12.048], [9.212, 9.736, 13.942], [3.382, 3.596, 11.146], [8.399, 3.726, 13.682], [4.598, 0.019, 7.692], [3.506, 0.895, 5.391], [0.924, 6.164, 7.065], [7.426, 4.479, 6.447], [9.435, 8.549, 8.764], [0.511, 6.125, 13.088], [5.835, 7.899, 12.117], [1.912, 10.171, 6.996], [0.801, 6.593, 8.634], [9.848, 1.529, 6.398], [0.096, 9.086, 14.387], [0.694, 5.607, 11.581], [3.828, 8.836, 5.83], [8.906, 0.665, 14.726], [4.62, 3.964, 6.503], [2.619, 2.04, 12.979], [4.678, 5.794, 10.742], [0.002, 7.59, 9.612], [3.237, 8.404, 8.349], [6.646, 5.77, 12.795], [7.376, 3.774, 10.981], [2.375, 7.045, 15.239], [2.276, 9.417, 10.888], [7.57, 10.186, 7.647], [0.813, 3.933, 11.756], [2.565, 8.672, 6.874], [9.192, 9.813, 12.329], [9.697, 3.078, 6.805], [7.606, 3.056, 12.423], [6.625, 10.203, 11.832], [6.022, 6.384, 11.406], [2.15, 1.126, 6.274], [9.974, 0.565, 7.711], [9.91, 5.659, 6.681], [6.497, 2.114, 7.034], [3.374, 4.974, 10.231], [7.138, 0.727, 6.464], [8.114, 0.187, 11.498], [8.919, 4.444, 7.153], [8.658, 4.427, 8.772], [4.135, 9.626, 8.977], [7.321, 4.67, 9.649], [5.392, 9.339, 9.909], [2.288, 3.507, 12.392], [6.092, 4.233, 8.649], [1.69, 10.338, 12.073], [2.488, 2.455, 7.17], [8.942, 10.105, 8.53], [6.124, 3.7, 7.106], [1.508, 7.546, 6.391], [8.492, 1.073, 5.619], [7.094, 6.202, 10.188], [8.578, 0.215, 9.961], [10.054, 6.465, 10.741], [3.309, 4.565, 8.635], [6.03, 0.002, 5.518], [0.724, 1.404, 5.541], [4.376, 0.236, 12.376], [3.531, 2.783, 20.791], [5.281, 3.9, 21.072], [0.034, 5.31, 20.591], [5.274, 5.27, 22.541], [1.726, 9.482, 19.044], [7.168, 10.408, 18.436], [4.976, 8.57, 17.035], [7.034, 1.317, 22.182], [7.032, 0.06, 20.6], [10.298, 2.476, 17.833], [1.78, 0.02, 22.554], [1.181, 5.359, 14.771], [7.028, 8.034, 20.783], [4.456, 6.628, 17.327], [0.141, 8.869, 17.175], [2.598, 4.494, 13.61], [1.525, 9.375, 15.661], [3.347, 0.313, 18.578], [10.35, 7.494, 18.535], [1.701, 2.884, 17.252], [3.519, 5.31, 20.591], [9.502, 2.221, 16.004], [8.785, 3.898, 21.075], [8.778, 5.273, 22.542], [1.921, 4.009, 18.902], [5.248, 9.222, 18.937], [8.786, 0.021, 22.552], [5.282, 0.021, 22.555], [5.279, 9.151, 21.082], [3.158, 5.507, 18.54], [3.528, 0.059, 20.598], [1.752, 1.424, 18.802], [0.034, 2.783, 20.793], [3.525, 6.562, 22.176], [1.782, 3.901, 21.079], [0.073, 0.279, 18.334], [0.033, 0.061, 20.594], [0.027, 8.035, 20.786], [5.285, 2.463, 22.602], [1.774, 7.714, 22.606], [0.622, 3.383, 15.507], [6.048, 2.796, 16.149], [5.556, 1.246, 18.522], [3.533, 1.314, 22.182], [4.926, 4.053, 18.705], [10.167, 6.04, 15.857], [3.33, 9.587, 16.941], [1.784, 2.463, 22.609], [5.279, 7.711, 22.604], [0.849, 0.711, 16.394], [6.137, 2.93, 13.171], [7.026, 6.564, 22.171], [7.5, 6.107, 15.524], [7.024, 5.309, 20.587], [6.612, 7.315, 14.129], [8.779, 9.151, 21.078], [0.033, 1.312, 22.182], [8.865, 6.258, 17.968], [4.981, 7.846, 15.103], [6.689, 4.108, 14.794], [7.035, 2.784, 20.788], [8.775, 7.713, 22.603], [8.41, 3.985, 16.322], [1.642, 6.737, 18.533], [1.777, 9.151, 21.079], [3.527, 8.034, 20.792], [2.782, 10.321, 14.466], [2.794, 4.804, 16.52], [1.778, 5.271, 22.553], [8.783, 2.464, 22.609], [8.899, 9.246, 19.006], [0.027, 6.565, 22.176], [3.558, 1.979, 17.17], [5.063, 5.296, 14.796], [6.621, 9.58, 16.708], [7.158, 10.496, 15.201], [4.746, 2.204, 12.125], [3.861, 6.168, 15.652], [8.574, 0.89, 17.494], [5.129, 2.701, 17.614], [7.875, 8.814, 14.294]]}, "structure_after_r2SCAN": {"cell_angstrom": [10.5, 10.5, 28.0], "elements": "O Si O O O Si Si Si Si O O Si O O O O Si O O O O O O Si O Si O O O O O Si O O O O Si O O Si O O Si O Si Si O O O Si Si Si Si O Si Si O Si O O O Si Si O O O O O O O O O O Hf O O O Hf Hf Hf O O O Hf O O O O Hf Hf Hf Hf O Hf Hf O O O O O Hf Hf O O O Hf Hf Hf O O O O O O O Hf O O O O O O O Hf O O Hf Hf Hf O O Hf O O O O Hf O O O O O O Hf O O O Li Li Ge O Ge O", "tags": "100111011111110000011000110101110111101010111000010100011101000001110001222211122121211111112122112221212221222211121112211212122111221122112212111111111", "positions_angstrom": [[3.517, 8.573, 11.469], [4.524, 10.298, 6.054], [1.972, 4.996, 6.6], [2.979, 10.431, 9.814], [2.086, 5.841, 10.771], [2.775, 0.429, 13.035], [3.104, 3.962, 7.17], [8.615, 5.667, 16.466], [5.072, 9.379, 11.569], [1.013, 8.603, 10.293], [8.212, 1.646, 12.052], [9.068, 9.718, 13.949], [3.316, 3.587, 11.152], [8.312, 3.591, 13.789], [4.598, 0.019, 7.692], [3.506, 0.895, 5.391], [0.924, 6.164, 7.065], [7.426, 4.479, 6.447], [9.435, 8.549, 8.764], [0.453, 6.166, 13.045], [5.769, 7.868, 12.133], [1.912, 10.171, 6.996], [0.801, 6.593, 8.634], [9.848, 1.529, 6.398], [-0.057, 9.057, 14.406], [0.651, 5.61, 11.552], [3.828, 8.836, 5.83], [8.782, 0.664, 14.698], [4.62, 3.964, 6.503], [2.565, 2.033, 12.953], [4.655, 5.752, 10.78], [-0.011, 7.587, 9.601], [3.237, 8.404, 8.349], [6.605, 5.757, 12.858], [7.399, 3.78, 11.013], [2.218, 7.128, 15.253], [2.249, 9.411, 10.885], [7.57, 10.186, 7.647], [0.742, 3.938, 11.741], [2.565, 8.672, 6.874], [9.078, 9.761, 12.336], [9.697, 3.078, 6.805], [7.534, 3.02, 12.453], [6.542, 10.197, 11.815], [5.996, 6.344, 11.445], [2.15, 1.126, 6.274], [9.974, 0.565, 7.711], [9.91, 5.659, 6.681], [6.497, 2.114, 7.034], [3.345, 4.959, 10.235], [7.138, 0.727, 6.464], [8.037, 0.157, 11.485], [8.919, 4.444, 7.153], [8.658, 4.427, 8.772], [4.135, 9.626, 8.977], [7.321, 4.658, 9.662], [5.358, 9.286, 9.923], [2.211, 3.507, 12.391], [6.092, 4.233, 8.649], [1.64, 10.322, 12.065], [2.488, 2.455, 7.17], [8.942, 10.105, 8.53], [6.124, 3.7, 7.106], [1.508, 7.546, 6.391], [8.492, 1.073, 5.619], [7.072, 6.183, 10.229], [8.554, 0.199, 9.965], [10.014, 6.46, 10.707], [3.309, 4.565, 8.635], [6.03, 0.002, 5.518], [0.724, 1.404, 5.541], [4.306, 0.182, 12.445], [3.25, 2.976, 20.82], [5.0, 4.093, 21.101], [-0.247, 5.503, 20.619], [4.993, 5.464, 22.57], [1.44, 9.631, 19.067], [6.929, 10.589, 18.447], [4.749, 8.681, 17.09], [6.753, 1.51, 22.211], [6.75, 0.254, 20.629], [10.063, 2.568, 17.766], [1.499, 0.214, 22.583], [1.067, 5.421, 14.746], [6.747, 8.227, 20.812], [4.273, 6.734, 17.379], [-0.111, 8.974, 17.186], [2.484, 4.482, 13.627], [1.325, 9.452, 15.699], [3.092, 0.437, 18.595], [10.123, 7.657, 18.584], [1.47, 3.017, 17.288], [3.238, 5.504, 20.619], [9.323, 2.318, 15.887], [8.504, 4.092, 21.104], [8.497, 5.467, 22.571], [1.646, 4.18, 18.915], [4.962, 9.421, 18.974], [8.505, 0.214, 22.581], [5.0, 0.215, 22.584], [4.998, 9.345, 21.111], [2.912, 5.654, 18.562], [3.247, 0.252, 20.627], [1.492, 1.558, 18.808], [-0.248, 2.977, 20.822], [3.244, 6.755, 22.205], [1.5, 4.094, 21.108], [-0.194, 0.43, 18.311], [-0.248, 0.255, 20.623], [-0.254, 8.229, 20.815], [5.004, 2.657, 22.63], [1.492, 7.907, 22.634], [0.477, 3.453, 15.485], [5.744, 3.056, 16.155], [5.359, 1.439, 18.524], [3.251, 1.508, 22.211], [4.656, 4.202, 18.759], [10.004, 6.04, 15.787], [3.09, 9.679, 16.992], [1.503, 2.657, 22.638], [4.998, 7.905, 22.633], [0.628, 0.78, 16.384], [6.033, 2.986, 13.139], [6.745, 6.758, 22.2], [7.345, 6.179, 15.523], [6.743, 5.503, 20.615], [6.412, 7.368, 14.157], [8.498, 9.345, 21.107], [-0.248, 1.506, 22.211], [8.722, 6.365, 17.934], [4.816, 7.976, 15.165], [6.533, 4.211, 14.757], [6.754, 2.978, 20.817], [8.494, 7.907, 22.632], [8.221, 4.06, 16.328], [1.418, 6.902, 18.545], [1.496, 9.345, 21.108], [3.246, 8.228, 20.82], [2.612, 10.368, 14.503], [2.643, 4.912, 16.536], [1.497, 5.465, 22.581], [8.501, 2.658, 22.638], [8.646, 9.43, 19.032], [-0.254, 6.759, 22.204], [3.323, 2.1, 17.212], [4.93, 5.492, 14.759], [6.416, 9.652, 16.781], [7.11, 10.448, 15.3], [4.636, 2.187, 12.159], [3.712, 6.282, 15.688], [8.311, 1.022, 17.427], [4.875, 2.88, 17.634], [7.715, 8.834, 14.34]]}, "run_times": ["melt and quench of 2 cells with the learned potential PET-MAD, 64 runs (153 atoms): 1,897 to 5,195 s each on 4 vCPUs (AMD EPYC, Intel Xeon).", "r²SCAN relaxation, 127 runs (153 atoms): 91 to 842 s each on 16 vCPUs (AMD EPYC, Intel Xeon).", "HSE06 single point, 4 runs (153 atoms): 380 to 517 s each on 16 vCPUs (AMD EPYC)."]}